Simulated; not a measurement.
{"material": "amorphous Zr₅₃Al₃₆Ta₁₁ oxide", "nominal_atomic_percent": {"Al": 12.52, "O": 65.22, "Ta": 3.83, "Zr": 18.43}, "how_its_cells_were_made": "The learned potential PET-MAD-S 1.6 cooled 6 melts of about 98 atoms (starting temperature 3800 to 3900 K) at 83 to 86 K/ps, with its pressure corrected to DFT's, to 45% of their starting temperature, and then to 300 K in a few ps. VASP, in r²SCAN+rVV10 without spin, then relaxed each glass's atoms and volume at 0 K. Springs kept the hot anions from pairing. So fast a quench leaves more disorder than a real glass has, and the composition may really crystallise or unmix.", "cell": "Number 5 of 6. One cell's values scatter about the glass's.", "atoms_in_the_cell": {"Al": 12, "O": 64, "Ta": 4, "Zr": 18}, "structure": {"method": "A learned potential's quench, last relaxed in r²SCAN+rVV10 by our DFT code.", "cubic_cell_side_angstrom": 10.67, "positions_angstrom": {"Al": [[5.33, 4.28, 4.53], [6.94, 4.35, 6.77], [6.61, 9.41, 8.52], [3.81, 2.2, 2.85], [5.29, 10.48, 6.16], [4.92, 4.86, 9.26], [8.59, 7.9, 5.25], [2.5, 3.58, 5.43], [1.93, 0.8, 6.08], [2.8, 8.9, 5.78], [3.08, 9.91, 2.33], [6.75, 8.21, 0.25]], "O": [[3.06, 10.15, 0.49], [3.38, 7.93, 7.2], [10.57, 8.1, 1.5], [9.83, 0.12, 3.23], [8.0, 4.64, 2.14], [1.14, 10.5, 9.22], [3.5, 10.5, 6.36], [6.17, 3.75, 8.52], [2.25, 2.68, 2.15], [5.29, 4.45, 2.64], [7.77, 1.99, 2.81], [1.44, 10.07, 4.96], [6.91, 7.58, 4.89], [10.06, 4.31, 5.53], [5.27, 3.81, 6.32], [6.0, 1.17, 7.06], [2.39, 8.32, 2.79], [9.84, 8.68, 8.5], [9.78, 10.45, 0.03], [3.1, 0.69, 3.38], [7.16, 4.27, 4.83], [2.84, 5.62, 2.04], [0.27, 0.64, 6.95], [3.55, 5.8, 10.23], [5.15, 7.48, 0.26], [9.44, 1.75, 8.69], [10.43, 2.81, 2.61], [7.27, 6.06, 7.18], [1.61, 7.54, 5.12], [1.18, 2.23, 5.07], [1.23, 10.32, 2.07], [9.59, 7.07, 6.4], [5.06, 1.89, 1.64], [4.57, 5.83, 5.05], [7.88, 10.6, 8.48], [0.29, 5.83, 8.16], [8.22, 3.25, 7.29], [8.71, 9.68, 5.51], [0.8, 3.11, 8.28], [6.87, 10.01, 0.36], [4.97, 6.32, 8.26], [4.85, 9.77, 2.16], [4.27, 8.42, 4.81], [7.32, 7.98, 9.27], [2.14, 4.82, 6.78], [2.87, 2.24, 6.67], [1.06, 4.55, 0.03], [9.1, 6.3, 10.41], [9.5, 7.69, 3.77], [1.93, 7.86, 9.92], [6.01, 9.05, 6.92], [10.27, 5.35, 2.86], [3.91, 3.16, 4.32], [8.95, 1.91, 5.11], [3.48, 3.79, 8.9], [5.78, 4.71, 0.18], [6.2, 10.58, 4.65], [5.0, 9.47, 9.3], [7.34, 7.61, 1.78], [7.64, 2.02, 0.14], [1.85, 4.96, 4.31], [4.86, 7.04, 2.73], [7.63, 9.93, 2.8], [5.26, 1.53, 9.48]], "Ta": [[4.59, 5.86, 1.25], [10.06, 10.57, 8.59], [1.62, 4.57, 8.88], [8.12, 0.35, 4.38]], "Zr": [[3.76, 7.76, 9.23], [4.54, 2.47, 7.69], [3.11, 6.66, 3.86], [5.41, 7.12, 6.42], [8.95, 6.87, 8.47], [8.4, 0.44, 1.28], [4.92, 0.19, 0.24], [8.91, 3.77, 3.78], [0.43, 8.85, 3.45], [1.07, 9.34, 0.2], [7.37, 1.93, 8.71], [6.65, 3.3, 1.48], [1.15, 4.37, 2.02], [0.58, 5.9, 6.0], [6.01, 8.67, 3.36], [10.07, 2.58, 6.81], [0.97, 1.33, 3.23], [9.12, 6.62, 1.7]]}}, "density": {"method": "The volume that VASP's r²SCAN+rVV10 gave after the learned potential's quench.", "known_error": "It was 4% from the measured density (root mean square) in 45 oxide glasses and dense films.", "g_per_cm3": 5.08}, "thermal_conductivity": {"method": "Calculated by the harmonic theory of Allen and Feldman, in r²SCAN+rVV10 without spin, by our plane-wave PAW DFT code. That relaxed the cell's atoms again at its volume, to 0.003 eV/Å, and found its force constants by perturbation theory, at 500 eV and Γ. They were interpolated to 4×4×4 wavevectors, with the long-ranged forces of the Born charges. A mode's diffusivity sums its couplings to the others by the heat flux, and we gave that sum's delta function a Gaussian's standard deviation of 1.3 meV, which is four spacings of the lower half of the modes. The modes have Bose–Einstein statistics, and the structure is frozen at every temperature. Anharmonicity, the long free paths of sound waves, any electrons' heat and a film's interfaces are left out.", "known_error": "It usually reads low, and it failed its check on films. For about 55 bulk oxide glasses at room temperature, it gave a median 0.8 of the measured value, and 0.65 to 1.1 for eight in ten. About a quarter of those were measured as diffusivities, which we multiplied by our own heat capacities. For 19 oxide and nitride films the median was 0.8 too, but that range was 0.5 to 1.6, and it predicted the changes between one laboratory's films no better than assuming none. In–Zn and In–Ga–Zn oxides read 0.45 to 0.75, and no oxide of Hf or Zr could be checked. Other temperatures are nearly unchecked, and the cold values can be much lower still, as Si₃N₄'s was at 100 K.", "at_300_k_w_per_m_k": 0.978, "along_x_y_and_z_at_300_k_w_per_m_k": [0.961, 0.976, 0.999], "by_temperature_w_per_m_k": {"100 K": 0.429, "150 K": 0.633, "200 K": 0.786, "250 K": 0.897, "300 K": 0.978, "400 K": 1.08, "500 K": 1.14, "600 K": 1.18}}, "dielectric_response": {"method": "Perturbation theory in r²SCAN+rVV10 by our DFT code, on a shifted 2×2×2 mesh, with the ions' part from the harmonic modes at Γ. One soft mode can dominate that part in a cell.", "known_error": "These weren't themselves checked against measurements. In 356 oxide cells both constants were a median 2% above those of a method in VASP, whose static constant erred by about 25% against measured oxides. That one was 1.6 to 1.8 times too high for five of nine films with much La or Zr, and only 0.4 to 0.6 of the four highest measured constants, those of Nb₂O₅, SrTa₂O₆, LaLuO₃ and a bismuth borate.", "electronic_dielectric_constant": 4.01, "static_dielectric_constant": 15.7, "mean_born_charges_e": {"Al": 3.02, "O": -2.34, "Ta": 5.7, "Zr": 5.03}}, "run_times": ["r²SCAN+rVV10 relaxation, perturbation theory with a field and Allen–Feldman sums in our DFT code (98 atoms): 431 s on 16 vCPUs (AMD EPYC)."]}